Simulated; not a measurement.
{"series": "Na through sheets with no defect", "what_changes": "the sheet", "about": "These values are gathered from the members' own records, and the series may have further members that aren't given here. A pair of members is compared in the methods that have both. The methods disagree on it if two put it in opposite orders, each by more than any stated margin, and it's otherwise too close to tell if one is within that margin. Signs are counted likewise. A percentage is null where the mean size is within the margin. Agreement between methods doesn't show that they're right.", "quantities": [{"quantity": "the barrier for one neutral atom to pass through, from where it lands on the upper face (0 where it falls into the opening; a low one can hide a deep trap, as it leaves out the energy to get away), in eV", "methods_and_checks": ["Plane-wave PAW DFT in our DFT code, on a neutral, free-standing sheet. r²SCAN+rVV10 (in TaS₂ and NbS₂, rev-vdW-DF2) relaxed the minima and paths, which the learned potential PET-MAD-S 1.6 proposed, and the other functionals are single points at its structures. The barriers are unchecked, as we found no measured one for a metal's passage through a known opening. Against related measurements, mostly on supported sheets or bulk crystals, r²SCAN+rVV10 missed two of our marks. Taking a top under the free atom's energy plus 0.3 eV as passable, it gave 4 of 5 reported outcomes (3 of them inferred with DFT's help), but not the only one that was blocked, Au at bilayer silica. For K on graphene it gave a binding 46% (0.46 eV) stronger, and a height just over 7% lower, than those on graphite, against marks of 25% and 7%. It met our marks on 6 bond lengths in graphene's holes (1.2% off on average; 4 are EXAFS fits of N-doped carbon powders) and on adatoms' sites and magnetism (5 of 6 right, but not Co's site). The search can miss a lower path or minimum. A second one, with other random starts and twice the effort, moved 5 of 58 random cases' barriers by over 0.1 eV: one down by 0.4 eV (53%), and four up by 8 to 14%. Another learned potential led DFT to a barrier over 0.1 eV lower in 2 of 27 (by 4 to 5%), and to such a deeper minimum in 1 of 28 (by 7% of its binding). Cells about twice as large moved 10 barriers by 0.05 eV on average (1.5% of their mean, but 45% of the smallest), and their binding energies by up to 7%, though the cases that depend most on the k-mesh weren't among them. In 4 cases VASP, on the same structures, differed by up to 0.02 eV in the barrier (at most 8%) and up to 0.13 eV in the binding energy (29% of that one)."], "members": [{"member": "graphene", "note": "The finer k-mesh moved r²SCAN+rVV10's binding energy from 0.71 to 0.92 eV, so it probably depends on the cell's size too.", "r²SCAN+rVV10": 13.24, "HSE06+rVV10": 13.88, "rev-vdW-DF2": 12.62, "RPBE": 12.27}, {"member": "hexagonal bilayer SiO₂", "r²SCAN+rVV10": 0.7, "HSE06+rVV10": 0.65, "rev-vdW-DF2": 0.75, "RPBE": 0.84}, {"member": "monolayer 1H-MoSe₂", "r²SCAN+rVV10": 5.74, "HSE06+rVV10": 5.53, "rev-vdW-DF2": 5.63, "RPBE": 5.74}, {"member": "monolayer 1H-MoS₂", "r²SCAN+rVV10": 8.12, "HSE06+rVV10": 7.9, "rev-vdW-DF2": 7.98, "RPBE": 8.15}, {"member": "monolayer 1H-MoTe₂", "r²SCAN+rVV10": 3.5, "HSE06+rVV10": 3.26, "rev-vdW-DF2": 3.52, "RPBE": 3.51}, {"member": "monolayer 1H-NbS₂", "rev-vdW-DF2": 5.71, "r²SCAN+rVV10": 6.14, "RPBE": 5.56}, {"member": "monolayer 1H-TaS₂", "rev-vdW-DF2": 5.85, "r²SCAN+rVV10": 6.13, "RPBE": 5.59}, {"member": "monolayer 1H-WSe₂", "r²SCAN+rVV10": 6.1, "HSE06+rVV10": 6.09, "rev-vdW-DF2": 6.05, "RPBE": 6.21}, {"member": "monolayer 1H-WS₂", "r²SCAN+rVV10": 8.87, "HSE06+rVV10": 8.84, "rev-vdW-DF2": 8.79, "RPBE": 9.02}, {"member": "monolayer 1T-HfSe₂", "note": "The finer k-mesh moved r²SCAN+rVV10's barrier from 3.98 to 4.58 eV, so it probably depends on the cell's size too. On that mesh the guest leaves a band partly filled, which at this coverage costs an energy that a lone atom wouldn't pay.", "r²SCAN+rVV10": 4.58, "HSE06+rVV10": 4.62, "rev-vdW-DF2": 4.06, "RPBE": 4.0}, {"member": "monolayer 1T-HfS₂", "note": "The finer k-mesh moved r²SCAN+rVV10's barrier from 4.86 to 5.27 eV, so it probably depends on the cell's size too. On that mesh the guest leaves a band partly filled, which at this coverage costs an energy that a lone atom wouldn't pay.", "r²SCAN+rVV10": 5.27, "HSE06+rVV10": 5.33, "rev-vdW-DF2": 4.86, "RPBE": 4.8}, {"member": "monolayer 1T-PtSe₂", "r²SCAN+rVV10": 4.14, "HSE06+rVV10": 4.32, "rev-vdW-DF2": 3.79, "RPBE": 3.76}, {"member": "monolayer 1T-PtS₂", "r²SCAN+rVV10": 4.88, "HSE06+rVV10": 4.92, "rev-vdW-DF2": 4.61, "RPBE": 4.59}, {"member": "monolayer 1T-SnS₂", "r²SCAN+rVV10": 4.02, "HSE06+rVV10": 4.01, "rev-vdW-DF2": 3.55, "RPBE": 3.28}, {"member": "monolayer 1T-TiS₂", "r²SCAN+rVV10": 4.49, "HSE06+rVV10": 4.33, "rev-vdW-DF2": 4.3, "RPBE": 4.15}, {"member": "monolayer 1T-ZrS₂", "note": "The finer k-mesh moved r²SCAN+rVV10's barrier from 4.40 to 4.80 eV, so it probably depends on the cell's size too. On that mesh the guest leaves a band partly filled, which at this coverage costs an energy that a lone atom wouldn't pay.", "r²SCAN+rVV10": 4.8, "HSE06+rVV10": 4.84, "rev-vdW-DF2": 4.44, "RPBE": 4.26}, {"member": "monolayer GaS", "r²SCAN+rVV10": 2.29, "HSE06+rVV10": 2.31, "rev-vdW-DF2": 2.28, "RPBE": 2.29}, {"member": "monolayer GaSe", "note": "The finer k-mesh moved r²SCAN+rVV10's binding energy from 0.85 to 0.69 eV, so it probably depends on the cell's size too. On that mesh the guest leaves a band partly filled, which at this coverage costs an energy that a lone atom wouldn't pay.", "r²SCAN+rVV10": 1.54, "HSE06+rVV10": 1.51, "rev-vdW-DF2": 1.78, "RPBE": 1.72}, {"member": "monolayer InSe", "note": "The finer k-mesh moved r²SCAN+rVV10's binding energy from 1.56 to 1.28 eV, so it probably depends on the cell's size too. On that mesh the guest leaves a band partly filled, which at this coverage costs an energy that a lone atom wouldn't pay.", "r²SCAN+rVV10": 2.36, "HSE06+rVV10": 2.39, "rev-vdW-DF2": 2.28, "RPBE": 2.43}, {"member": "monolayer h-BN", "r²SCAN+rVV10": 9.31, "HSE06+rVV10": 9.73, "rev-vdW-DF2": 9.27, "RPBE": 9.01}], "agreement": {"margin": 0.1, "all methods": {"on_each_member's_sign": {"agree": 20, "disagree": 0}, "on_each_pair's_order": {"agree": 179, "disagree": 4, "too_close_to_tell": 7}}, "rev-vdW-DF2 against r²SCAN+rVV10": {"on_each_member's_sign": {"agree": 20, "disagree": 0}, "on_each_pair's_order": {"agree": 182, "disagree": 0, "too_close_to_tell": 8}, "mean_difference": -0.205, "mean_absolute_difference_as_percent_of_the_mean_size": 4.4, "mean_absolute_difference_in_changes_between_members_as_percent_of_their_mean_size": 8.0}, "RPBE against r²SCAN+rVV10": {"on_each_member's_sign": {"agree": 20, "disagree": 0}, "on_each_pair's_order": {"agree": 180, "disagree": 3, "too_close_to_tell": 7}, "mean_difference": -0.252, "mean_absolute_difference_as_percent_of_the_mean_size": 6.0, "mean_absolute_difference_in_changes_between_members_as_percent_of_their_mean_size": 12.2}, "HSE06+rVV10 against r²SCAN+rVV10": {"on_each_member's_sign": {"agree": 18, "disagree": 0}, "on_each_pair's_order": {"agree": 149, "disagree": 0, "too_close_to_tell": 4}, "mean_difference": 0.0283, "mean_absolute_difference_as_percent_of_the_mean_size": 2.6, "mean_absolute_difference_in_changes_between_members_as_percent_of_their_mean_size": 6.5}}}, {"quantity": "the atom's binding energy in the deepest minimum that was found at the opening with the sheet's atoms in their places, from the free atom (positive where it binds), in eV", "methods_and_checks": ["Plane-wave PAW DFT in our DFT code, on a neutral, free-standing sheet. r²SCAN+rVV10 (in TaS₂ and NbS₂, rev-vdW-DF2) relaxed the minima and paths, which the learned potential PET-MAD-S 1.6 proposed, and the other functionals are single points at its structures. The barriers are unchecked, as we found no measured one for a metal's passage through a known opening. Against related measurements, mostly on supported sheets or bulk crystals, r²SCAN+rVV10 missed two of our marks. Taking a top under the free atom's energy plus 0.3 eV as passable, it gave 4 of 5 reported outcomes (3 of them inferred with DFT's help), but not the only one that was blocked, Au at bilayer silica. For K on graphene it gave a binding 46% (0.46 eV) stronger, and a height just over 7% lower, than those on graphite, against marks of 25% and 7%. It met our marks on 6 bond lengths in graphene's holes (1.2% off on average; 4 are EXAFS fits of N-doped carbon powders) and on adatoms' sites and magnetism (5 of 6 right, but not Co's site). The search can miss a lower path or minimum. A second one, with other random starts and twice the effort, moved 5 of 58 random cases' barriers by over 0.1 eV: one down by 0.4 eV (53%), and four up by 8 to 14%. Another learned potential led DFT to a barrier over 0.1 eV lower in 2 of 27 (by 4 to 5%), and to such a deeper minimum in 1 of 28 (by 7% of its binding). Cells about twice as large moved 10 barriers by 0.05 eV on average (1.5% of their mean, but 45% of the smallest), and their binding energies by up to 7%, though the cases that depend most on the k-mesh weren't among them. In 4 cases VASP, on the same structures, differed by up to 0.02 eV in the barrier (at most 8%) and up to 0.13 eV in the binding energy (29% of that one)."], "members": [{"member": "graphene", "note": "The finer k-mesh moved r²SCAN+rVV10's binding energy from 0.71 to 0.92 eV, so it probably depends on the cell's size too.", "r²SCAN+rVV10": 0.92, "HSE06+rVV10": 0.8, "rev-vdW-DF2": 0.71, "RPBE": 0.44}, {"member": "hexagonal bilayer SiO₂", "r²SCAN+rVV10": 0.21, "HSE06+rVV10": 0.08, "rev-vdW-DF2": 0.33, "RPBE": -0.18}, {"member": "monolayer 1H-MoSe₂", "r²SCAN+rVV10": 1.19, "HSE06+rVV10": 1.16, "rev-vdW-DF2": 0.87, "RPBE": 0.55}, {"member": "monolayer 1H-MoS₂", "r²SCAN+rVV10": 1.5, "HSE06+rVV10": 1.46, "rev-vdW-DF2": 1.19, "RPBE": 0.87}, {"member": "monolayer 1H-MoTe₂", "r²SCAN+rVV10": 1.11, "HSE06+rVV10": 1.17, "rev-vdW-DF2": 0.83, "RPBE": 0.53}, {"member": "monolayer 1H-NbS₂", "rev-vdW-DF2": 3.19, "r²SCAN+rVV10": 3.23, "RPBE": 2.86}, {"member": "monolayer 1H-TaS₂", "rev-vdW-DF2": 3.02, "r²SCAN+rVV10": 3.09, "RPBE": 2.7}, {"member": "monolayer 1H-WSe₂", "r²SCAN+rVV10": 0.8, "HSE06+rVV10": 0.73, "rev-vdW-DF2": 0.52, "RPBE": 0.17}, {"member": "monolayer 1H-WS₂", "r²SCAN+rVV10": 1.05, "HSE06+rVV10": 0.96, "rev-vdW-DF2": 0.76, "RPBE": 0.41}, {"member": "monolayer 1T-HfSe₂", "note": "The finer k-mesh moved r²SCAN+rVV10's barrier from 3.98 to 4.58 eV, so it probably depends on the cell's size too. On that mesh the guest leaves a band partly filled, which at this coverage costs an energy that a lone atom wouldn't pay.", "r²SCAN+rVV10": 2.27, "HSE06+rVV10": 2.16, "rev-vdW-DF2": 2.11, "RPBE": 1.88}, {"member": "monolayer 1T-HfS₂", "note": "The finer k-mesh moved r²SCAN+rVV10's barrier from 4.86 to 5.27 eV, so it probably depends on the cell's size too. On that mesh the guest leaves a band partly filled, which at this coverage costs an energy that a lone atom wouldn't pay.", "r²SCAN+rVV10": 2.4, "HSE06+rVV10": 2.26, "rev-vdW-DF2": 2.26, "RPBE": 2.03}, {"member": "monolayer 1T-PtSe₂", "r²SCAN+rVV10": 1.71, "HSE06+rVV10": 1.61, "rev-vdW-DF2": 1.49, "RPBE": 1.22}, {"member": "monolayer 1T-PtS₂", "r²SCAN+rVV10": 1.91, "HSE06+rVV10": 1.75, "rev-vdW-DF2": 1.69, "RPBE": 1.42}, {"member": "monolayer 1T-SnS₂", "r²SCAN+rVV10": 2.37, "HSE06+rVV10": 2.2, "rev-vdW-DF2": 2.29, "RPBE": 1.98}, {"member": "monolayer 1T-TiS₂", "r²SCAN+rVV10": 3.06, "HSE06+rVV10": 2.78, "rev-vdW-DF2": 2.82, "RPBE": 2.59}, {"member": "monolayer 1T-ZrS₂", "note": "The finer k-mesh moved r²SCAN+rVV10's barrier from 4.40 to 4.80 eV, so it probably depends on the cell's size too. On that mesh the guest leaves a band partly filled, which at this coverage costs an energy that a lone atom wouldn't pay.", "r²SCAN+rVV10": 2.62, "HSE06+rVV10": 2.45, "rev-vdW-DF2": 2.45, "RPBE": 2.24}, {"member": "monolayer GaS", "r²SCAN+rVV10": 0.87, "HSE06+rVV10": 0.81, "rev-vdW-DF2": 0.76, "RPBE": 0.49}, {"member": "monolayer GaSe", "note": "The finer k-mesh moved r²SCAN+rVV10's binding energy from 0.85 to 0.69 eV, so it probably depends on the cell's size too. On that mesh the guest leaves a band partly filled, which at this coverage costs an energy that a lone atom wouldn't pay.", "r²SCAN+rVV10": 0.69, "HSE06+rVV10": 0.61, "rev-vdW-DF2": 0.83, "RPBE": 0.5}, {"member": "monolayer InSe", "note": "The finer k-mesh moved r²SCAN+rVV10's binding energy from 1.56 to 1.28 eV, so it probably depends on the cell's size too. On that mesh the guest leaves a band partly filled, which at this coverage costs an energy that a lone atom wouldn't pay.", "r²SCAN+rVV10": 1.28, "HSE06+rVV10": 1.19, "rev-vdW-DF2": 1.35, "RPBE": 0.99}, {"member": "monolayer h-BN", "r²SCAN+rVV10": 0.14, "HSE06+rVV10": 0.14, "rev-vdW-DF2": 0.15, "RPBE": -0.02}], "agreement": {"margin": 0.1, "all methods": {"on_each_member's_sign": {"agree": 18, "disagree": 1, "too_close_to_tell": 1}, "on_each_pair's_order": {"agree": 166, "disagree": 4, "too_close_to_tell": 20}}, "rev-vdW-DF2 against r²SCAN+rVV10": {"on_each_member's_sign": {"agree": 20, "disagree": 0}, "on_each_pair's_order": {"agree": 171, "disagree": 3, "too_close_to_tell": 16}, "mean_difference": -0.14, "mean_absolute_difference_as_percent_of_the_mean_size": 10.7, "mean_absolute_difference_in_changes_between_members_as_percent_of_their_mean_size": 14.8}, "RPBE against r²SCAN+rVV10": {"on_each_member's_sign": {"agree": 18, "disagree": 1, "too_close_to_tell": 1}, "on_each_pair's_order": {"agree": 169, "disagree": 2, "too_close_to_tell": 19}, "mean_difference": -0.438, "mean_absolute_difference_as_percent_of_the_mean_size": 27.0, "mean_absolute_difference_in_changes_between_members_as_percent_of_their_mean_size": 14.2}, "HSE06+rVV10 against r²SCAN+rVV10": {"on_each_member's_sign": {"agree": 17, "disagree": 0, "too_close_to_tell": 1}, "on_each_pair's_order": {"agree": 142, "disagree": 0, "too_close_to_tell": 11}, "mean_difference": -0.0989, "mean_absolute_difference_as_percent_of_the_mean_size": 7.3, "mean_absolute_difference_in_changes_between_members_as_percent_of_their_mean_size": 8.6}}}]}